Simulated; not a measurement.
{"formula": "FeNi14Sb", "space_group": "P4/mmm", "property": "electric field gradients and quadrupole couplings", "method": {"name": "r²SCAN", "program": "our DFT code", "known_error": "In our tests on 74 crystals, none a known magnet or with a U, 83 quadrupole couplings lay typically 10% from the measured ones, but small ones can be far off, and in four salts with nearly degenerate d orbitals Fe's Mössbauer splittings were mostly 1.6 to 3 times too large."}, "notes": ["The gradients are for atoms at rest. Vzz is the tensor's principal value of largest size. A coupling is the size of eQVzz/h, for the isotope's tabulated quadrupole moment Q (Stone, IAEA, INDC(NDS)-0833, 2021). A site's number counts its element's sites in the structure's order.", "Spin–orbit coupling is left out, which can move the gradients at and beside Sb. In our tests it moved some heavy elements' by next to nothing, and Bi's in Bi₂Se₃ by over half.", "The gradients are those of the magnetic state, whose order, uneven filling of the orbitals or slight distortion can give a site a gradient or an asymmetry that the structure's symmetry forbids. Where it makes a site's atoms differ, the largest is given. An NQR line leaves out the hyperfine field of that order, which would split it.", "The remaining notes are on the crystal's structure and ground state.", "r²SCAN puts the magnetic metals Cr, Fe and Co too low in energy beside many of their compounds, so one that has been made can seem unstable, most of all where that element is among its competing phases.", "r²SCAN can give a metal moments that are too large, or that the real one lacks, and can choose the wrong order."], "caution": "Some of these results are doubtful; see the notes after them.", "structure": {"cell": {"a": 5.032, "c": 7.039}, "sites": [["Fe", "1a", 0, 0, 0], ["Ni", "1b", 0, 0, 0.5], ["Ni", "1d", 0.5, 0.5, 0.5], ["Ni", "2e", 0, 0.5, 0.5], ["Ni", "2f", 0, 0.5, 0], ["Ni", "8r", 0.2447, 0.2447, 0.2589], ["Sb", "1c", 0.5, 0.5, 0]], "relaxed_in": "r²SCAN", "starting_structure": "a calculated one from the Alexandria database"}, "values": {"sites": {"Fe": {"Vzz_1e21_V_per_m2": -1.94, "asymmetry": 0.0}, "Ni1": {"Vzz_1e21_V_per_m2": -0.61, "asymmetry": 0.0, "isotope": "61Ni", "quadrupole_coupling_size_MHz": 2.4, "highest_NQR_line_MHz": 1.2}, "Ni2": {"Vzz_1e21_V_per_m2": -2.09, "asymmetry": 0.0, "isotope": "61Ni", "quadrupole_coupling_size_MHz": 8.19, "highest_NQR_line_MHz": 4.09}, "Ni3": {"Vzz_1e21_V_per_m2": -0.83, "asymmetry": 0.39, "isotope": "61Ni", "quadrupole_coupling_size_MHz": 3.26, "highest_NQR_line_MHz": 1.67}, "Ni4": {"Vzz_1e21_V_per_m2": -1.61, "asymmetry": 0.51, "isotope": "61Ni", "quadrupole_coupling_size_MHz": 6.29, "highest_NQR_line_MHz": 3.28}, "Ni5": {"Vzz_1e21_V_per_m2": 0.47, "asymmetry": 0.69, "isotope": "61Ni", "quadrupole_coupling_size_MHz": 1.86, "highest_NQR_line_MHz": 1.0}, "Sb": {"Vzz_1e21_V_per_m2": 2.05, "asymmetry": 0.0, "Vzz_axis": "along c", "isotope": "121Sb", "quadrupole_coupling_size_MHz": 27.0, "highest_NQR_line_MHz": 8.09}}}, "ground_state": {"method": "r²SCAN", "program": "our DFT code", "energy_above_hull_meV_per_atom": 51, "magnetic_order": "ferromagnetic"}, "notes_on_the_results": {"notes": ["By Löwdin's projections, Sb's p orbital along the axis of Vzz holds 1.24 electrons, and the two across it 1.24 each on average. These counts move charge from anions to cations, so they compare only between sites with like neighbours, and to about 0.03 electron. In our tests an imbalance of under 0.2 electron followed the gradient poorly.", "The gradient at Ni1, Ni2, Ni3, Ni4 and Ni5 is less sure than the known error says. In our repeats of gradients over 0.3 × 10²¹ V/m² that passed our other checks, our DFT code's and VASP's sizes differed by over a quarter at 17 of 48 sites of Ni and 12 of 44 of Ir, against 4% of all others.", "At Fe, Ni1, Ni2, Ni3, Ni4 and Ni5, a coarser mesh of k-points may change the gradient by up to a quarter, or by 0.04 × 10²¹ V/m² where it is small."]}, "run_times": {"this_property": ["Our DFT code, r²SCAN single point with electric field gradients, 2 runs (16 atoms, spin-polarised): 1.8 min (1,134 k-points) and 1.8 min (490 k-points) on 16 vCPUs (Intel Xeon).", "Our DFT code, r²SCAN single point (16 atoms, 1,210 k-points, spin-polarised): 2.8 min on 16 vCPUs (Intel Xeon).", "Together these used 1.7 vCPU-hours."]}}